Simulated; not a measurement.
{"film": "amorphous In–Ge oxide (In:Ge = 5:1)", "defect": "one H in an oxygen vacancy", "series": "Single H atoms in oxygen vacancies in amorphous In–Ge oxide (In:Ge = 5:1), from site to site", "method": "Plane-wave PAW DFT in our DFT code, at the one k-point (¼, ¼, ¼) and at the film's own fixed lattice. r²SCAN found the structures, with the middle of a smooth cutoff at 330 eV in the searches and then at 540 eV. HSE06, DD-PBE0 and HISS are single points at those structures, at 510 eV. DD-PBE0 has 1/ε∞ = 0.26 of exact exchange, by the film's calculated ε∞, and HISS is a double range-separated hybrid. An even number of electrons was relaxed without spin, and then tested for a lower magnetic state in r²SCAN, but in the hybrids only at saddles with a narrow gap. \"HSE06, relaxed\" is no single point, but has each structure converged again in HSE06. At each charge DFT relaxed starting structures about the site, and for a full shell that stayed there a learned potential proposed more. The lowest form at the site was taken, which needn't be the lowest in the cell. Where hops were searched, it then settled, step by step, into any lower minimum that it reaches with its electrons kept, either over less than 0.2 eV or, if that minimum is no hop away, by a way no higher than its lowest hop. Values are for the settled form unless they say otherwise. Only forms with the H on metal were searched, and a hydroxyl beside trapped electrons may lie lower, as one did by 1.1 eV in r²SCAN in a cell of amorphous SnO₂. Further electrons count as the defect's if a metal within 4.2 Å of the H has a good share of them, so their trap may be a new bond beside it. Some starts at −1 moved metals, an O or the H by 1 to 3 Å to make room for one, and how fast such a form arises is unknown. The learned potential followed up only the first round of those starts, and only where that gave a new or lower form. A formation energy has the Fermi level at the conduction edge, counts O from ½O₂ and H from ½H₂ at rest, and has Kumagai and Oba's correction for a charge's images. A level (q/q′) is the Fermi level at which those charges tie. Levels are counted from the same method's conduction edge in the perfect cell, with its atoms at rest, so a negative one is in the gap and a positive one in the band. That edge is at Γ, from a 2×2×2 mesh. Electrons that spread over more than a quarter of the atoms are the band's, and give no value. Atoms' shares and charges, lengths and harmonic wavenumbers are r²SCAN's. A free energy adds the ideal gas and three modes for each atom that comes or goes, and no other change in the film's vibrations or edges. To see whether the glass itself had relaxed, each full shell's form was undone, with any missing O put back in the best of up to 25 holes. A form one hop away wasn't, and may include such a gain. It's the end of one of the lowest few hops, and others may end lower. A metal counts as bonded to O and to H within 2.65 and 2.45 Å for In and 2.35 and 2.1 Å for Ge. A bond to O is broken or made if it passes that by 0.15 Å on both sides. Coordinates are in Å from the O, the vacant site, the H or the middle of two H.", "film's_making": "The film is modelled by 6 cubic and periodic cells of 155 atoms, with no surface and no hydrogen of their own. They're fully oxidised (In at +3, Ge at +4), so no cation dopes them, and they have no carriers. A learned potential cooled each from a melt, at 30 K/ps from 1,900 to 700 K, at no pressure. Its cations began mixed at random, and cells so small can't show whether they would separate. 1 more of this film's cells was dropped for beginning to crystallise. r²SCAN relaxed the cells to zero pressure, though a cube keeps a shear stress, mostly of 1 to 2 GPa, and aged them: it put a vacancy (neutral, and +2) or a proton at each O, or a hydride beside each metal atom, relaxed, undid that and relaxed again, and kept forms that were over 0.04 eV lower with no O–O or metal–metal bond. A wider search can still find lower ones. A sputtered or ALD film isn't made so, and its structure may differ.", "known_errors": "A random sample of defects was repeated, across some tens of amorphous oxides of In or Sn with various other cations. At the same structures, 34 r²SCAN levels differed in VASP by 0.03 eV, and 70 formation energies by 0.05 (root mean squares; 2 and 4% of the gap). From each method's conduction edge, 136 levels lay on average 0.53 eV higher in r²SCAN than in the RPA with G₀W₀'s edge, and 0.38 higher in HSE06 (20 and 14% of G₀W₀'s gap). DD-PBE0's and HISS's differed from the RPA's by 2 and 4% of it (root mean squares), though their gaps are 19 and 23% wider. None of those was a one-electron level, or that of a hydroxyl's own search. The following tests are of the same methods in amorphous In–Ga–Zn oxides, and not in this film. At 34 sites r²SCAN's search was repeated with twice the effort and another seed. Of their 60 forms, 49 kept their energy within 0.05 eV. Seven came out lower, by up to 0.4 eV (about 30% of r²SCAN's gap), and four higher, by up to 0.75. Forms in five compositions were relaxed again in cells eight times as large, in r²SCAN at the lower cutoff and with no new search. Some bare vacancies then gave their electrons to the band, and fell by 0.4 to 1.5 eV (30% of r²SCAN's gap or more), so the small cell can hold forms that a film wouldn't. They were all three neutral ones whose filled level lay within 0.3 eV of the conduction edge, three of 13 from there to 0.7, and seven of nine at +1 within 0.6, but none of 13 deeper forms. With electrons kept at the defect, 39 levels moved by 0.05 eV (root mean square; 4% of that gap), and 81 formation energies by 0.06, but 20 others, in which more than five atoms move over 0.5 Å, by 0.18 (15%). Those tests were made before starts that rearrange the film were added at −1. With about twice the starts, that form's energy then stayed within 0.05 eV at 11 of 16 sites, fell at two, by up to 0.7 eV (about half of r²SCAN's gap), and rose at three, by up to 0.5. In cells eight times as large, 20 forms with two electrons trapped beside one H were relaxed again too. Five of the nine whose filled level lay over r²SCAN's conduction edge or within 0.3 eV of it gave them to the band, but none of 11 deeper ones. With their electrons kept, their levels moved by 0.05 eV (root mean square; 3% of r²SCAN's gap).", "lab_check": "Nothing that this method gives for defects in this film has been checked against measurements. Against six measured amorphous oxides with Sn or Mg, HSE06's gaps were on average 31% too narrow, and HISS's and DD-PBE0's 12 and 15% off (root mean squares). What follows is of the same method in oxides of In, Ga and Zn alone. We found no measured thermodynamic level or formation energy of this defect in an amorphous film, so those and their trends with composition are unchecked. In crystalline ZnO, r²SCAN makes H on an O site a shallow donor, as is observed. Five of hydrogen's harmonic wavenumbers in crystalline ZnO and In₂O₃ were 5.3% from measured ones in r²SCAN (root mean square, with the stretches' anharmonicity taken out), which just misses our bar of 5%. This defect's two were 8% low and 5% high. HSE06's gap of amorphous InGaZnO₄ is 21% under measured ones, and DD-PBE0's and HISS's are 8 to 9% over.", "cell": {"atoms": "In50 Ge10 O95", "side_Å": 12.7, "film's_density_g/cm³": 6.45}, "site": "cell 6, site 135 (In4), an O that was chosen at random, apart from its cell's others", "that_O_in_the_perfect_film": {"its_metals_(and_how_many_O_each_has)": "In at 2.19 Å (5 O), In at 2.27 Å (6 O), In at 2.29 Å (6 O), In at 2.42 Å (6 O)", "Bader_charge_e": -1.27, "electron's_potential_energy_over_the_mean_at_O_eV": -0.03, "atoms_within_3.5_Å_xyz": "O 0.00 0.00 0.00; In 0.70 -2.07 -0.13; In -0.54 1.14 1.88; In -1.83 -0.31 -1.34; In 1.95 0.83 -1.19; O -0.80 2.60 0.31; O -1.22 -2.49 -0.91; O 2.43 -1.23 -1.17; O 1.95 -2.05 1.56; O 0.43 -0.26 3.20; O -0.77 -0.88 -3.09; O -3.30 0.33 0.08; O 3.25 0.79 0.56; O -0.62 -2.59 2.20; O 1.40 2.69 1.73"}, "cell's_gap_eV": {"r²SCAN": 1.12, "HSE06": 2.08, "DD-PBE0": 2.87, "HISS": 3.01, "HSE06, relaxed": 2.17}, "calculated_static_permittivity_in_the_correction": 15.0, "charges": [{"charge": "+1", "starting_structures": "28", "hydrogen_is": "H on metal", "hydrogen": [{"nearest_O_Å": 2.738, "its_metals": "In at 1.82 Å (5 O)", "Bader_charge_e": -0.44}], "from_the_chosen_site_Å": 0.86, "film's_change": {"furthest_move": "In by 1.05 Å", "move_over_0.5_Å": "4 In and 7 O", "bonds_broken": "10 In–O", "bonds_made": "10 In–O and 1 Ge–O"}, "atoms_within_3.5_Å_xyz": "H 0.00 0.00 0.00; In -0.25 1.29 1.25; In 1.21 -2.20 -0.79; O -0.62 2.62 -0.50; In -1.74 -0.26 -2.13; O -0.76 -2.25 -1.50; O 0.98 0.00 2.74; O 2.35 -1.64 0.87; O -0.04 -2.49 1.69; O -3.03 0.44 -0.67; Ge 1.39 -1.64 2.34; O -2.35 1.81 1.50; O 2.55 -1.02 -1.98; O 1.58 2.92 0.87", "H's_wavenumbers_cm⁻¹": [1403, 668, 501], "formation_energy_eV": {"r²SCAN": 2.96, "HSE06": 3.11, "DD-PBE0": 3.49, "HISS": 4.09, "HSE06, relaxed": 3.12}, "of_which_the_images'_correction_in_r²SCAN_eV": 0.12, "to_add_for_a_free_energy_eV": {"note": "Those two gases can't be in equilibrium together. In H₂, water sets a far lower potential for O, which wasn't calculated."}}, {"charge": "0", "starting_structures": "10, of which 9 gave electrons to the conduction band", "hydrogen_is": "H on metal", "hydrogen": [{"nearest_O_Å": 2.675, "its_metals": "In at 1.82 Å (4 O), In at 2.41 Å (5 O)", "Bader_charge_e": -0.44}], "trapped_electrons": {"of_the_highest_filled_level": "Ge with 3 O has 17% (and gains 0.44 e), In with 4 O has 15% (and gains 0.31 e)", "closest_of_those_metals": "Ge–In at 2.77 Å, against 3.36 in the perfect film"}, "from_the_chosen_site_Å": 0.78, "film's_change": {"furthest_move": "O by 1.03 Å", "move_over_0.5_Å": "5 O, 4 In and 1 Ge", "bonds_broken": "5 In–O and 1 Ge–O", "bonds_made": "6 In–O"}, "trapped_electrons'_Kohn–Sham_level_eV": {"r²SCAN": -0.25, "HSE06": -0.84, "DD-PBE0": -1.58, "HISS": -1.51, "HSE06, relaxed": -0.97}, "formation_energy_eV": {"r²SCAN": 6.84, "HSE06": 6.86, "DD-PBE0": 6.89, "HISS": 7.34, "HSE06, relaxed": 6.8}}, {"charge": "−1", "starting_structures": "76, of which 44 gave electrons to the conduction band, 4 trapped their charge elsewhere in the film and 1 went to another place or bonding", "hydrogen_is": "H on metal", "hydrogen": [{"nearest_O_Å": 2.817, "its_metals": "In at 1.72 Å (3 O)", "Bader_charge_e": -0.38}], "trapped_electrons": {"of_the_highest_filled_level": "In with 3 O has 23% (and gains 0.76 e), In with 5 O has 14% (and gains 0.36 e)", "closest_of_those_metals": "In–In at 2.87 Å, against 3.32 in the perfect film"}, "from_the_chosen_site_Å": 1.49, "film's_change": {"furthest_move": "O by 0.90 Å", "move_over_0.5_Å": "5 O", "bonds_broken": "2 In–O", "bonds_made": "3 In–O and 1 Ge–O"}, "atoms_within_3.5_Å_xyz": "H 0.00 0.00 0.00; In -0.25 1.53 0.75; In 1.32 -1.27 -1.68; O 0.25 -2.29 1.63; O 1.75 0.17 2.22; Ge 1.84 -1.49 1.71; O -2.18 -2.00 0.25; O 2.51 -1.64 0.10; O -0.30 2.85 -0.97; Ge -1.51 -1.93 1.83; O -2.02 -0.29 2.28; O -0.71 -2.01 -2.23; O -2.74 0.71 -1.25; In -1.58 -0.10 -2.83; O -2.22 2.27 0.92", "H's_wavenumbers_cm⁻¹": [1745, 597, 513], "trapped_electrons'_Kohn–Sham_level_eV": {"r²SCAN": -0.23, "HSE06": -0.77, "DD-PBE0": -1.49, "HISS": -1.3, "HSE06, relaxed": -0.83}, "formation_energy_eV": {"r²SCAN": 4.64, "HSE06": 4.32, "DD-PBE0": 4.01, "HISS": 4.44, "HSE06, relaxed": 4.27}, "of_which_the_images'_correction_in_r²SCAN_eV": 0.05, "to_add_for_a_free_energy_eV": {"for its H, against 0.05 bar of H₂": {"100 °C": 0.29}, "note": "Those two gases can't be in equilibrium together. In H₂, water sets a far lower potential for O, which wasn't calculated."}}], "level_(+1/−1)_from_the_conduction_edge_eV": {"r²SCAN": 0.84, "HSE06": 0.6, "DD-PBE0": 0.26, "HISS": 0.18, "HSE06, relaxed": 0.58}, "stable_charge_at_the_conduction_edge,_before_any_hop": {"r²SCAN": "+1", "HSE06": "+1", "DD-PBE0": "+1", "HISS": "+1", "HSE06, relaxed": "+1"}, "those_methods_agree_on_it": true, "notes": ["At charge +1, the film doesn't go back once the defect is undone, but in r²SCAN stays 0.08 eV over where it began.", "At charge 0, in r²SCAN, the highest filled level lies over the conduction edge or within 0.6 eV of it, so in a larger cell the band may take its electrons.", "At charge 0, the form given is a separate and much higher structure, and not the lowest charge's form with one electron fewer, so no level is taken from it.", "At charge −1, in r²SCAN, the highest filled level lies over the conduction edge or within 0.3 eV of it, so in a larger cell the band may take its electrons."], "note_on_the_runs": "A run of rough relaxations has up to four, with the time of all and the steps of the longest.", "run_times": ["rough r²SCAN relaxations of a search, in our DFT code, 55 runs (155 atoms): 79 to 1,367 s each on 4 vCPUs (AMD EPYC, AMD EPYC 9755, Intel Xeon).", "relaxations with a learned potential, and not DFT, 2 runs (155 atoms): 4 to 8 s each on one shared H100.", "r²SCAN relaxation and single point, in our DFT code, 5 runs (155 atoms): 184 to 306 s each on 8 vCPUs (AMD EPYC 9755).", "single points in HSE06, DD-PBE0, HISS, with the search for lower states, in our DFT code, 4 runs (155 atoms): 35 to 148 s each on one H100.", "HSE06 relaxation and single point, in our DFT code, 4 runs (155 atoms): 21 to 60 s each on one H100.", "r²SCAN force constants by finite differences, in our DFT code, 3 runs (155 atoms): 192 to 303 s each on 8 vCPUs (AMD EPYC, AMD EPYC 9755).", "the molecule O₂ in each method, in our DFT code (2 atoms): 46 s on one H200.", "the molecule H₂ in each method, in our DFT code (2 atoms): 46 s on one H200.", "single points in r²SCAN, HSE06, DD-PBE0, HISS, with the search for lower states, in our DFT code (155 atoms): 114 s on one H100.", "single points in HSE06, with the search for lower states, in our DFT code (155 atoms): 34 s on one H100."]}